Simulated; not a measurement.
{"material": "amorphous SiO₂/largely crystalline HfO₂ with an oxide layer of Po, at 10.9×10¹⁴ cations/cm²", "family": "thinner and thicker dipole layers between amorphous silica and largely crystalline hafnia", "design": {"dopant": "Po", "codopant": null, "share": 50, "cations": 12}, "added_cations_1e14_per_cm2": {"Po": 10.88}, "method": "Learned potentials made this structure. NEP89 quenched the two films, and PET-MAD relaxed them, and then, with every mass set to 25 u, melted the middle of the stack at 5000 K, held it at 3200 K for 4.5 ps, cooled it to 1400 K in 9 ps and then to 100 K, and relaxed it. r²SCAN at 500 eV (PAW, Γ point, dipole correction) then relaxed it for up to 12 steps, towards 0.12 eV/Å. Atoms tagged 0 stayed where the potentials put them, and those tagged 2 moved as one body. The undoped stacks' and crystalline oxides' values were calculated beforehand in the DFT code, with the same PAW files. A threshold shift is the vacuum step of a blank, which is the same stack with a layer of HfO₂, less this stack's. The blank's layer has as many cations as this one. What HSE06 adds to the blank is taken from a blank with eight. No cell was tested for whether bonds still join the silica to the hafnia.", "check_against_measurements": "At this dose the method failed its check. With La, Al and Y, mean shifts from the blank were 0.37 V off, where predicting no shift gives 0.29, though the three came out in the measured order. From the stack with no layer, which wasn't the check's zero, they were 0.20 V off. The measured values were interpolated or scaled from other doses, and the other elements and quantities are unchecked at this one. No measured shift was compared for Po.", "limits": "There is no silicon channel, gate metal or fixed charge, and the layer was put at the interface by hand. The potentials have no explicit long-range electrostatics. PET-MAD's energies favour large dipoles more than r²SCAN's do, so it probably exaggerates differences between layers. The slab's free faces can set its gap. The melt's height is fixed by an assumed volume for each oxide, which the added thickness mostly repeats.", "note": "This is one small glass. Its step scatters from glass to glass by 0.6 to 1.2 V, depending on the layer, so only the mean of many is a prediction. A state's shares are as the DFT code divides it among the atoms, and another division would give other shares.", "zero_of_the_shifts": "The blank only adds HfO₂ to HfO₂, which should shift nothing, yet its vacuum step lies 0.41 ± 0.05 V from that of the stack with no layer, for an unknown cause. So the zero of these shifts is unsure by about that much, and those from the blank were mostly more negative than the measured ones.", "threshold_shift_of_all_cells_V": {"mean": -0.994, "standard_error": 0.062, "cells": 125, "mean_from_the_stack_with_no_layer": -0.578}, "r2SCAN": {"vacuum_step_hafnia_less_silica_eV": -0.716, "slab_gap_eV": 3.012, "highest_filled_state_shares": {"Si": 0.0, "O": 0.84, "Hf": 0.03, "Po": 0.13}, "lowest_empty_state_shares": {"Si": 0.02, "O": 0.49, "Hf": 0.03, "Po": 0.47}, "threshold_shift_V": -1.213, "largest_force_left_eV_per_angstrom": 0.281, "dopants": {"Po": {"effective_coordination_number": 4.21, "oxygen_bond_angstrom": 2.125, "share_of_its_oxygens_on_Si": 0.21, "share_of_its_oxygens_on_Hf": 0.61}}, "Si_O_Si_bridges": 43, "oxygens_on_one_Si": 10, "O_O_bonds": 0}, "structure_from_the_learned_potentials": {"cell_angstrom": [10.5, 10.5, 32.0], "elements": "Si Si O O Si O O Si O Si Si Si O O O O Si Si O O O O Si O O O O O Si O Si O O O O O Si O Si O Si O O O O O O O O O Si O Si Si Si Si O Si O O O O O Si Si O O O O O O Si O Hf O Hf O O O O O O O O O Hf O Hf Hf O O O O O O Hf Hf O Hf Hf O O O O O O Hf Hf O Hf Hf Hf O O Hf O Hf O O Hf O Hf O O Hf Hf O Hf O O O O O O Hf O O O O Hf O Hf O O O O O O O O Po O Po Po O O Po O Po Po O O O O Po O Po O O Po Po Po O O O O O Po O O", "tags": "011000010001101000101101010110100101011010111000000101110001111011010101222121111121211212211212111121122221112122212222222212112221112211221111111111111111111111111111111111111111", "positions_angstrom": [[4.136, 7.156, 6.68], [5.91, 0.261, 13.476], [0.213, 3.118, 14.276], [8.192, 3.64, 8.998], [0.783, 10.255, 6.331], [3.46, 0.611, 9.364], [5.888, 6.121, 8.898], [5.966, 8.011, 11.977], [10.328, 5.417, 8.276], [1.398, 2.364, 6.825], [1.23, 7.497, 6.251], [6.344, 3.094, 12.188], [6.926, 10.393, 14.665], [1.045, 3.868, 6.401], [2.696, 2.787, 10.454], [9.166, 0.664, 9.196], [3.33, 0.616, 7.756], [4.938, 7.411, 9.295], [2.312, 6.95, 12.529], [4.761, 0.127, 7.217], [7.825, 8.775, 17.145], [6.225, 5.717, 15.508], [5.347, 4.935, 7.876], [4.615, 5.375, 20.811], [4.253, 4.158, 8.785], [9.866, 7.461, 12.397], [7.31, 9.97, 7.432], [1.242, 6.274, 10.223], [8.958, 7.091, 11.141], [4.71, 5.647, 6.56], [8.794, 3.906, 10.466], [0.608, 2.029, 8.206], [0.932, 1.259, 5.696], [1.009, 0.761, 10.444], [3.703, 7.352, 8.238], [7.426, 7.608, 11.349], [5.804, 9.42, 7.501], [3.094, 0.588, 11.968], [1.589, 3.788, 13.778], [8.168, 1.87, 7.051], [10.419, 1.613, 9.608], [9.794, 10.191, 6.928], [6.995, 1.245, 17.507], [6.411, 1.6, 12.746], [3.456, 5.166, 11.064], [0.265, 6.257, 5.807], [1.03, 7.616, 7.88], [5.348, 8.243, 6.433], [2.071, 10.156, 7.35], [5.714, 8.797, 9.004], [7.937, 3.423, 7.424], [10.098, 2.937, 10.484], [8.584, 0.428, 7.675], [2.57, 1.18, 10.576], [3.936, 3.818, 10.328], [2.013, 5.731, 11.523], [6.418, 3.913, 7.247], [10.377, 4.962, 6.714], [2.784, 7.264, 5.823], [4.806, 7.539, 10.91], [5.051, 7.924, 16.299], [1.868, 2.216, 20.766], [2.748, 2.671, 13.549], [0.256, 6.779, 9.045], [3.043, 1.066, 13.524], [7.812, 3.334, 11.587], [2.973, 2.084, 7.126], [9.558, 7.637, 9.706], [0.846, 8.879, 5.48], [1.277, 4.582, 12.404], [8.918, 4.305, 6.469], [9.587, 3.184, 15.455], [3.533, 0.23, 26.456], [10.153, 7.227, 24.992], [6.019, 1.978, 24.692], [8.474, 5.529, 22.31], [6.017, 5.477, 24.699], [4.725, 7.087, 22.82], [2.2, 3.689, 22.826], [7.263, 2.283, 20.448], [8.202, 3.859, 14.957], [4.26, 4.721, 16.707], [0.768, 8.976, 24.7], [5.153, 2.951, 18.59], [0.765, 5.478, 24.705], [0.754, 3.737, 21.464], [7.004, 4.811, 17.759], [2.24, 1.978, 26.084], [3.725, 8.469, 17.911], [8.781, 3.726, 26.461], [8.742, 1.983, 24.496], [8.455, 6.751, 15.727], [2.348, 10.493, 21.846], [3.495, 1.985, 24.5], [7.47, 7.481, 21.97], [10.152, 3.728, 24.989], [3.274, 1.817, 22.36], [8.542, 6.67, 18.431], [6.79, 6.947, 17.202], [8.485, 1.942, 22.338], [6.018, 8.977, 24.697], [4.38, 10.32, 18.441], [7.361, 3.661, 22.566], [3.493, 8.976, 24.503], [3.531, 3.727, 26.458], [8.739, 5.476, 24.504], [2.239, 5.476, 26.089], [3.676, 9.068, 22.333], [9.861, 0.306, 22.894], [8.861, 8.943, 22.381], [2.239, 8.976, 26.087], [8.038, 0.102, 16.237], [8.782, 0.23, 26.451], [8.78, 7.227, 26.462], [7.488, 8.976, 26.085], [9.834, 7.117, 22.874], [10.156, 0.228, 24.984], [6.34, 3.726, 26.51], [3.49, 5.476, 24.502], [7.49, 1.978, 26.081], [3.53, 7.226, 26.457], [4.906, 0.228, 24.986], [6.342, 0.229, 26.51], [1.09, 3.726, 26.516], [3.349, 5.44, 22.39], [7.488, 5.476, 26.087], [5.838, 9.577, 12.357], [5.876, 3.707, 21.123], [1.093, 0.228, 26.51], [1.09, 7.229, 26.52], [6.34, 7.228, 26.513], [1.985, 5.216, 20.793], [9.92, 9.662, 15.749], [7.719, 0.077, 21.682], [4.902, 3.727, 24.985], [8.742, 8.974, 24.502], [4.715, 3.771, 22.835], [9.861, 3.777, 22.926], [0.768, 1.979, 24.697], [4.903, 7.225, 24.986], [0.566, 7.199, 14.937], [5.796, 7.059, 20.834], [7.131, 5.34, 20.704], [9.813, 2.32, 20.848], [4.991, 8.881, 20.917], [5.55, 7.393, 18.774], [2.554, 8.004, 19.436], [6.053, 4.24, 13.292], [2.234, 9.366, 16.83], [4.562, 2.082, 20.871], [0.338, 0.47, 20.379], [1.303, 0.712, 18.575], [1.054, 7.112, 20.471], [9.959, 7.797, 16.625], [10.232, 4.027, 16.7], [9.257, 1.676, 15.868], [4.086, 6.798, 14.851], [3.132, 8.493, 14.33], [1.308, 0.58, 16.36], [9.198, 4.793, 18.665], [2.303, 7.385, 22.122], [8.979, 5.454, 10.887], [10.107, 8.888, 20.815], [2.959, 1.912, 16.761], [7.537, 5.598, 13.986], [1.816, 0.317, 14.262], [3.499, 1.613, 18.835], [0.562, 5.763, 18.384], [9.064, 0.334, 19.046], [5.875, 3.472, 16.75], [1.173, 8.393, 13.446], [2.158, 4.793, 17.017], [2.12, 4.829, 14.925], [5.24, 3.178, 11.009], [5.821, 7.159, 13.366], [9.8, 5.196, 20.778], [4.616, 0.287, 22.962], [7.096, 0.461, 19.546], [2.72, 6.741, 16.814], [4.475, 0.669, 14.138]]}, "structure_after_r2SCAN": {"cell_angstrom": [10.5, 10.5, 32.0], "elements": "Si Si O O Si O O Si O Si Si Si O O O O Si Si O O O O Si O O O O O Si O Si O O O O O Si O Si O Si O O O O O O O O O Si O Si Si Si Si O Si O O O O O Si Si O O O O O O Si O Hf O Hf O O O O O O O O O Hf O Hf Hf O O O O O O Hf Hf O Hf Hf O O O O O O Hf Hf O Hf Hf Hf O O Hf O Hf O O Hf O Hf O O Hf Hf O Hf O O O O O O Hf O O O O Hf O Hf O O O O O O O O Po O Po Po O O Po O Po Po O O O O Po O Po O O Po Po Po O O O O O Po O O", "tags": "011000010001101000101101010110100101011010111000000101110001111011010101222121111121211212211212111121122221112122212222222212112221112211221111111111111111111111111111111111111111", "positions_angstrom": [[4.136, 7.156, 6.68], [5.878, 0.166, 13.484], [0.11, 3.011, 14.28], [8.192, 3.64, 8.998], [0.783, 10.255, 6.331], [3.46, 0.611, 9.364], [5.888, 6.121, 8.898], [5.899, 7.856, 12.03], [10.328, 5.417, 8.276], [1.398, 2.364, 6.825], [1.23, 7.497, 6.251], [6.276, 2.931, 12.137], [6.903, 10.383, 14.69], [1.045, 3.868, 6.401], [2.648, 2.75, 10.44], [9.166, 0.664, 9.196], [3.33, 0.616, 7.756], [4.938, 7.411, 9.295], [2.245, 6.858, 12.572], [4.761, 0.127, 7.217], [7.702, 8.553, 17.113], [6.049, 5.51, 15.518], [5.347, 4.935, 7.876], [4.527, 4.906, 20.833], [4.253, 4.158, 8.785], [9.831, 7.471, 12.386], [7.31, 9.97, 7.432], [1.232, 6.259, 10.234], [8.925, 7.027, 11.154], [4.71, 5.647, 6.56], [8.765, 3.862, 10.483], [0.608, 2.029, 8.206], [0.932, 1.259, 5.696], [0.994, 0.715, 10.434], [3.703, 7.352, 8.238], [7.369, 7.464, 11.412], [5.804, 9.42, 7.501], [3.064, 0.518, 11.961], [1.487, 3.682, 13.771], [8.168, 1.87, 7.051], [10.422, 1.597, 9.605], [9.794, 10.191, 6.928], [6.908, 0.972, 17.588], [6.393, 1.404, 12.592], [3.416, 5.09, 11.096], [0.265, 6.257, 5.807], [1.03, 7.616, 7.88], [5.348, 8.243, 6.433], [2.071, 10.156, 7.35], [5.714, 8.797, 9.004], [7.937, 3.423, 7.424], [10.066, 2.892, 10.511], [8.584, 0.428, 7.675], [2.551, 1.141, 10.576], [3.899, 3.77, 10.309], [1.965, 5.658, 11.537], [6.418, 3.913, 7.247], [10.377, 4.962, 6.714], [2.784, 7.264, 5.823], [4.763, 7.493, 10.902], [4.95, 7.747, 16.377], [1.847, 1.748, 20.809], [2.651, 2.577, 13.523], [0.256, 6.779, 9.045], [2.992, 0.984, 13.523], [7.738, 3.322, 11.591], [2.973, 2.084, 7.126], [9.518, 7.581, 9.714], [0.846, 8.879, 5.48], [1.199, 4.509, 12.404], [8.918, 4.305, 6.469], [9.481, 3.031, 15.468], [3.427, -0.275, 26.489], [10.046, 6.723, 25.026], [5.913, 1.474, 24.726], [8.382, 5.036, 22.346], [5.91, 4.973, 24.733], [4.66, 6.597, 22.838], [2.077, 3.209, 22.89], [7.215, 1.803, 20.469], [8.063, 3.61, 14.928], [4.148, 4.496, 16.94], [0.661, 8.471, 24.733], [5.118, 2.714, 18.783], [0.659, 4.974, 24.739], [0.678, 3.254, 21.506], [6.946, 4.548, 17.704], [2.134, 1.474, 26.118], [3.649, 8.198, 18.089], [8.675, 3.222, 26.494], [8.636, 1.479, 24.53], [8.348, 6.531, 15.68], [2.236, 10.01, 21.879], [3.389, 1.48, 24.534], [7.377, 6.999, 21.986], [10.046, 3.223, 25.023], [3.212, 1.337, 22.428], [8.43, 6.43, 18.457], [6.685, 6.705, 17.196], [8.41, 1.46, 22.371], [5.911, 8.472, 24.73], [4.297, 10.047, 18.627], [7.264, 3.183, 22.572], [3.387, 8.471, 24.537], [3.424, 3.223, 26.492], [8.633, 4.972, 24.537], [2.132, 4.972, 26.122], [3.552, 8.571, 22.374], [9.776, -0.196, 22.907], [8.768, 8.46, 22.414], [2.132, 8.472, 26.121], [8.014, -0.067, 16.284], [8.675, -0.274, 26.484], [8.674, 6.723, 26.496], [7.381, 8.472, 26.118], [9.746, 6.624, 22.88], [10.049, -0.276, 25.017], [6.234, 3.222, 26.544], [3.384, 4.972, 24.536], [7.383, 1.474, 26.114], [3.424, 6.722, 26.491], [4.799, -0.276, 25.019], [6.236, -0.275, 26.544], [0.984, 3.222, 26.55], [3.255, 4.958, 22.422], [7.381, 4.972, 26.121], [5.781, 9.401, 12.475], [5.8, 3.23, 21.112], [0.986, -0.276, 26.544], [0.984, 6.725, 26.553], [6.233, 6.724, 26.546], [1.887, 4.736, 20.824], [9.847, 9.452, 15.801], [7.643, -0.42, 21.654], [4.796, 3.223, 25.018], [8.635, 8.469, 24.536], [4.599, 3.254, 22.828], [9.754, 3.281, 22.943], [0.661, 1.475, 24.73], [4.796, 6.721, 25.02], [0.498, 7.086, 14.938], [5.699, 6.588, 20.879], [7.064, 4.863, 20.687], [9.784, 1.778, 20.906], [4.796, 8.364, 20.888], [5.457, 7.006, 18.793], [2.305, 7.706, 19.463], [5.896, 3.977, 13.313], [2.316, 9.171, 16.867], [4.507, 1.542, 20.908], [0.295, -0.037, 20.415], [1.261, 0.419, 18.622], [0.915, 6.662, 20.561], [9.815, 7.578, 16.597], [10.068, 3.954, 16.681], [9.241, 1.524, 15.965], [3.947, 6.722, 14.91], [3.058, 8.414, 14.354], [1.359, 0.362, 16.445], [9.078, 4.556, 18.686], [2.22, 6.892, 22.194], [8.992, 5.394, 10.935], [9.979, 8.414, 20.813], [2.879, 1.769, 16.845], [7.332, 5.33, 14.006], [1.799, 0.225, 14.291], [3.401, 1.333, 19.0], [0.462, 5.518, 18.49], [9.017, -0.108, 18.996], [5.696, 3.186, 16.918], [1.111, 8.299, 13.464], [2.066, 4.618, 17.024], [2.05, 4.673, 14.944], [5.195, 3.069, 10.948], [5.685, 6.94, 13.361], [9.715, 4.728, 20.809], [4.515, -0.215, 22.986], [7.071, 0.005, 19.546], [2.601, 6.556, 16.834], [4.454, 0.645, 14.126]]}, "run_times": ["melt and quench of 2 cells with the learned potential PET-MAD, 64 runs (180 atoms): 2,282 to 5,614 s each on 4 vCPUs (AMD EPYC, Intel Xeon).", "r²SCAN relaxation, 125 runs (180 atoms): 620 to 2,383 s each on 16 vCPUs (AMD EPYC, Intel Xeon).", "HSE06 single point, 4 runs (180 atoms): 995 to 1,113 s each on 16 vCPUs (AMD EPYC)."]}